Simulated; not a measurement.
{"formula": "Tl2Pb2InBr7", "space_group": "Imm2", "property": "Bader charges", "method": {"name": "r²SCAN+rVV10, with Bader's analysis of the density", "program": "our DFT code", "known_error": "In our tests on over 100 crystals, our DFT code's and VASP's mean charges of an element differed by 0.01 e in the median, and by about 0.3 e at most, in perchlorates, where our DFT code's match a calculation with all the electrons."}, "notes": ["A Bader charge is not an oxidation state: in a salt it's usually smaller, and in an alloy it also counts how the atoms share the space.", "Our own script averages the atoms' charges, and gives any maximum of the density on a bond between two like atoms of a non-metal or metalloid to those atoms.", "The values leave out spin–orbit coupling.", "The remaining notes are on the crystal's structure and ground state.", "Without spin–orbit coupling, the gap in r²SCAN+rVV10 of a halide of Tl or Pb is typically about 10% too narrow.", "With spin–orbit coupling a gap in r²SCAN+rVV10 is usually too narrow, so it needn't be nearer the real one than the gap without."], "caution": "The crystal's structure or ground state is in some doubt; see the notes after the results.", "structure": {"cell": {"a": 5.12, "b": 26.04, "c": 6.812}, "sites": [["Tl", "4d", 0, 0.2977, 0], ["Pb", "4d", 0, 0.391, 0.5655], ["In", "2a", 0, 0, 0.5147], ["Br", "2b", 0, 0.5, 0.6932], ["Br", "4d", 0, 0.1259, 0.2782], ["Br", "4d", 0, 0.2777, 0.4708], ["Br", "4d", 0, 0.4199, 0.1646]], "relaxed_in": "r²SCAN+rVV10", "starting_structure": "a calculated one from the Alexandria database"}, "values": {"mean_charges_e": {"Tl": 0.69, "Pb": 1.17, "In": 0.77, "Br": -0.64}, "mean_basin_volumes_Å3": {"Tl": 32.7, "Pb": 26.9, "In": 33.1, "Br": 39.4}}, "ground_state": {"method": "r²SCAN+rVV10", "program": "our DFT code", "energy_above_hull_meV_per_atom": 109, "magnetic_order": "none"}, "notes_on_the_results": {"notes": ["The basins leave out 6% of the cell, where the density is under 0.001 electrons per bohr³.", "The remaining notes are on the crystal's structure and ground state.", "The crystal's relaxation moved far from the starting structure."]}, "run_times": {"this_property": ["Our DFT code, r²SCAN+rVV10 single point with Bader charges (12 atoms, 80 k-points): 91 s on 4 vCPUs (Intel Xeon)."]}}